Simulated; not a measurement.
{"formula": "Ba2TeSe", "space_group": "Pmmn", "property": "Seebeck coefficient against doping and temperature", "of": {"carriers": "holes"}, "method": {"name": "Boltzmann equation at a constant relaxation time, on HSE06's bands with spin–orbit coupling, as our own script fitted them to its levels and r²SCAN's", "program": "The DFT code and BoltzTraP2 26.3.1", "known_error": "In our only tests with gaps over 1 eV in r²SCAN, on three oxides and TiCoSb, whose gaps reach 2.2 eV, it fell short of all 14 measured coefficients, typically by a third. Our checks add no k-points between the lines that a note describes, so a value can occasionally be off by several times what they show, above all where many bands cross near an edge, as in a supercell."}, "notes": ["Each mass is that of one parabolic band with as many holes and the same conductivity or Seebeck coefficient.", "The values without an axis are for grains of all orientations side by side.", "While one sign of carrier conducts, the coefficient depends on how the relaxation time changes with energy, and not on its length. The second set of values has scattering in proportion to the density of states, which in doped crystals missed measurements by more, nearly always falling short, and sometimes had the wrong sign.", "Doping only moves the Fermi level in the static crystal's bands, which is crude at 10²¹ per cm³. Phonon drag and polarons are left out, and whether the crystal can be so doped or so heated isn't calculated.", "The remaining notes are on the crystal's structure and ground state.", "The gap in r²SCAN+rVV10 is typically 20 to 30% too narrow, by our tests.", "With spin–orbit coupling a gap in r²SCAN+rVV10 is usually too narrow, so it needn't be nearer the real one than the gap without."], "values": {"net_doping_per_cm3": [1e+18, 1e+19, 1e+20, 1e+21], "seebeck_coefficient_microvolt_per_K": {"300 K": [449, 263, 133, 41], "600 K": [597, 401, 224, 86], "900 K": [671, 474, 283, 121]}, "seebeck_coefficient_with_scattering_by_density_of_states_microvolt_per_K": {"300 K": [355, 169, 45, 13], "600 K": [480, 286, 121, 31], "900 K": [560, 364, 182, 52]}, "seebeck_coefficient_by_axis_microvolt_per_K": {"a": {"300 K": [436, 249, 120, 44], "600 K": [582, 387, 214, 94], "900 K": [667, 470, 282, 132]}, "b": {"300 K": [456, 270, 142, 39], "600 K": [607, 412, 233, 80], "900 K": [676, 478, 286, 115]}, "c": {"300 K": [457, 270, 130, 44], "600 K": [593, 397, 217, 88], "900 K": [665, 468, 278, 119]}}, "conductivity_over_relaxation_time_1e18_per_ohm_m_s": {"300 K": [0.044, 0.43, 3.7, 28], "600 K": [0.036, 0.35, 3.3, 27], "900 K": [0.031, 0.31, 3.0, 24]}, "conductivity_over_relaxation_time_by_axis_1e18_per_ohm_m_s": {"a": {"300 K": [0.046, 0.44, 3.4, 22], "600 K": [0.033, 0.33, 2.9, 22], "900 K": [0.027, 0.27, 2.6, 21]}, "b": {"300 K": [0.061, 0.59, 5.3, 47], "600 K": [0.053, 0.53, 5.1, 43], "900 K": [0.048, 0.47, 4.6, 39]}, "c": {"300 K": [0.026, 0.25, 2.3, 15], "600 K": [0.021, 0.21, 1.9, 14], "900 K": [0.018, 0.17, 1.7, 13]}}, "undoped_seebeck_coefficient_microvolt_per_K": {"900 K": -516}, "undoped_seebeck_coefficient_with_scattering_by_density_of_states_microvolt_per_K": {"900 K": -620}, "undoped_seebeck_coefficient_by_axis_microvolt_per_K": {"a": {"900 K": -599}, "b": {"900 K": -263}, "c": {"900 K": -792}}, "undoped_conductivity_over_relaxation_time_1e18_per_ohm_m_s": {"900 K": 1.2e-05}, "undoped_conductivity_over_relaxation_time_by_axis_1e18_per_ohm_m_s": {"a": {"900 K": 1.2e-05}, "b": {"900 K": 1.4e-05}, "c": {"900 K": 9.9e-06}}, "undoped_carriers_of_each_sign_per_cm3": {"900 K": 120000000000000.0}, "fermi_level_below_the_valence_band_top_eV": {"300 K": [-0.06, 0.0, 0.09, 0.28], "600 K": [-0.21, -0.08, 0.05, 0.26], "900 K": [-0.38, -0.2, -0.01, 0.24]}, "conductivity_mass_in_electron_masses": {"300 K": [0.64, 0.66, 0.77, 1.0], "600 K": [0.79, 0.79, 0.84, 1.1], "900 K": [0.92, 0.92, 0.95, 1.2]}, "seebeck_mass_in_electron_masses": {"300 K": [0.71, 0.75, 1.1, 1.4], "600 K": [1.1, 1.1, 1.3, 1.5], "900 K": [1.3, 1.3, 1.4, 1.5]}, "highest_power_factor_over_relaxation_time_1e10_W_per_m_K2_s": {"300 K": 8.4, "600 K": 22, "900 K": 37}, "doping_at_that_power_factor_per_cm3": {"300 K": 3e+20, "600 K": 4e+20, "900 K": 6e+20}, "seebeck_coefficient_at_that_power_factor_microvolt_per_K": {"300 K": 91, "600 K": 134, "900 K": 150}, "with_a_coefficient_of_at_least_100_microvolt_per_K": {"highest_power_factor_over_relaxation_time_1e10_W_per_m_K2_s": {"300 K": 8.1}, "doping_at_that_power_factor_per_cm3": {"300 K": 2e+20}, "seebeck_coefficient_at_that_power_factor_microvolt_per_K": {"300 K": 101}}, "gap_of_these_bands_eV": 2.15}, "structure": {"origin_choice": 2, "cell": {"a": 4.797, "b": 6.838, "c": 9.653}, "sites": [["Ba", "2a", 0.25, 0.25, 0.1131], ["Ba", "2a", 0.25, 0.25, 0.6384], ["Te", "2b", 0.25, 0.75, 0.6262], ["Se", "2b", 0.25, 0.75, 0.1215]], "relaxed_in": "r²SCAN+rVV10", "starting_structure": "a calculated one from the Open Quantum Materials Database"}, "ground_state": {"method": "r²SCAN+rVV10", "program": "dft", "energy_above_hull_meV_per_atom": 16, "magnetic_order": "none"}, "notes_on_the_results": {"notes": ["The bands are r²SCAN's, corrected by a fit to HSE06's own levels at 38 k-points. Near the edges the fit misses a point that is left out of it by about 1 meV, on average.", "The bands have a gap of 2.15 eV, against a gap of 1.81 eV in r²SCAN with spin–orbit coupling.", "Within 0.3 eV of their top, the valence bands have maxima at Γ (one valley) and at Γ (one valley, 0.10 eV lower).", "The sums count the calculated bands' states within 1.2 eV of the band edges, with BoltzTraP2's limit on the Fermi function's argument (fd._FD_XMAX) set to 60. For the second set, our script finds the mean squared velocity at each energy in bins of 0.005 meV, on up to eight randomly shifted k-meshes.", "BoltzTraP2 interpolated the bands from 529 k-points that symmetry leaves distinct, and misses further points near the edges by about 1 meV. The crystal's lattice planes lie up to 9.7 Å apart, so each k-point near a band edge was put on a line of 12 across the zone, at right angles to those planes. As a check, the sums were repeated with lines of half as many, and with a Fourier series that is smoother from one line to the next, each time with other random shifts. That changes the given tables of Seebeck coefficients and conductivities by 1% or less, with a coefficient's size taken as at least 86 μV/K and at most 500.", "The undoped values hang on the gap, and the coefficient above all on the assumption that electrons and holes have the same relaxation time. At 900 K they hold only for a perfect crystal, since a real one's defects can outnumber so few carriers. At 300 and 600 K so few carriers cross the gap that they aren't given.", "The highest power factor is sought among the dopings of 10¹⁷ to 10²¹ per cm³ that give the coefficient the carriers' own sign, and leave the Fermi level within 0.5 eV of the gap. At 300 K its coefficient is under 100 μV/K in size, so the carriers' own conduction of heat would leave a poor thermoelectric."]}, "run_times": {"this_property": ["r²SCAN single point, 2 runs (8 atoms): 16 s (36 k-points) and 23 s (120 k-points) on 4 vCPUs (Intel Xeon).", "r²SCAN single point with band energies, 2 runs (8 atoms, 36 k-points): 21 s (bands at 72 k-points) and 21 s (bands at 18 k-points) on 4 vCPUs (Intel Xeon).", "r²SCAN+SOC single point with band energies, 5 runs (8 atoms, 36 k-points): from 18 s (bands at 30 k-points) to 98 s (bands at 106 k-points) on 16 vCPUs (Intel Xeon), summing to 4.3 min.", "Gaussian-process model of a hybrid's correction to the bands, 3 runs: 1 s each on 4 vCPUs (AMD EPYC), summing to 3 s.", "HSE06+SOC single point with band energies, 2 runs (8 atoms, 18 k-points, light settings): 2.1 min (bands at 12 k-points) and 3.1 min (bands at 18 k-points) on 16 vCPUs (Intel Xeon).", "r²SCAN+SOC single point with band energies, 2 runs (8 atoms, 36 k-points, bands at 136 k-points): 82 to 88 s each on 16 vCPUs (Intel Xeon).", "BoltzTraP2, band interpolation and Boltzmann transport, 3 runs (8 atoms, 11 bands): from 12 s to 12 s (both of those: 529 irreducible k-points) on 4 vCPUs (AMD EPYC), summing to 36 s.", "BoltzTraP2, band interpolation and search for valleys (8 atoms, 11 bands, 263 irreducible k-points): 4 s on 4 vCPUs (AMD EPYC).", "Together these used 3.4 vCPU-hours."]}}